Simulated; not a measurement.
{"formula": "C12H22CdN4O14", "space_group": "P-1", "property": "effective masses", "method": {"name": "r²SCAN+rVV10 without spin–orbit coupling or phonons, as the bare bands' conductivity masses, averaged over each edge's carriers at 300 K", "program": "The DFT code and BoltzTraP2 26.3.1"}, "notes": ["A carrier's mass is the harmonic mean over directions.", "The distance to the next band is the least at one k-point, among the states within 0.1 eV of the edge.", "A density-of-states mass gives the effective density of states at 300 K, and can lie under the conductivity mass where a band isn't parabolic.", "Values are capped at 50 mₑ. A heavier mass is only rough, and the interpolation's noise can make it far too light.", "Coordinates of k are in the reciprocal axes of the conventional cell.", "The remaining notes are on the crystal's structure and ground state.", "In a crystal of molecules, the gap in r²SCAN+rVV10 was typically 35 to 45% narrower than by G₀W₀ in our tests."], "values": {"electron_mass_mₑ": 18, "electron_masses_by_direction_mₑ": {"at 22° from a": 9.1, "at 10° from [1−11]": 27, "at 20° from [1−1−1]": 42}, "electron_density_of_states_mass_mₑ": 12, "effective_density_of_conduction_states_at_300_K_per_cm3": 1.1e+21, "conduction_bottom_at": "near k = (−0.06, 0.33, 0.19)", "distance_to_the_next_conduction_band_eV": 0.11, "hole_mass_mₑ": 28, "hole_masses_by_direction_mₑ": {"at 13° from a": 14, "at 9° from [1−1−1]": 47, "at 8° from [01−1]": "over 50"}, "hole_density_of_states_mass_mₑ": 13, "effective_density_of_valence_states_at_300_K_per_cm3": 1.2e+21, "valence_top_at": "near k = (0.01, 0.22, 0.53)", "distance_to_the_next_valence_band_eV": 0.09}, "structure": {"cell": {"a": 6.771, "b": 8.709, "c": 9.583, "alpha": 63.85, "beta": 78.47, "gamma": 67.43}, "sites": [["N", "2i", 0.1414, 0.0774, 0.7477], ["N", "2i", 0.2443, 0.1762, 0.5009], ["H", "2i", 0.054, 0.432, 0.7006], ["H", "2i", 0.1971, 0.4828, 0.5174], ["H", "2i", 0.2376, 0.7127, 0.5909], ["H", "2i", 0.1885, 0.2954, 0.0339], ["H", "2i", 0.2454, 0.4579, 0.9039], ["H", "2i", 0.285, 0.2645, 0.3928], ["H", "2i", 0.3363, 0.3477, 0.6907], ["H", "2i", 0.3509, 0.8809, 0.18], ["H", "2i", 0.3322, 0.4123, 0.1394], ["H", "2i", 0.3274, 0.5542, 0.2003], ["H", "2i", 0.4651, 0.7831, 0.0637], ["Cd", "1a", 0, 0, 0], ["C", "2i", 0.1194, 0.7819, 0.7986], ["C", "2i", 0.1702, 0.9478, 0.695], ["C", "2i", 0.189, 0.2135, 0.6285], ["C", "2i", 0.1926, 0.3789, 0.634], ["C", "2i", 0.2357, 1.0076, 0.5392], ["C", "2i", 0.2911, 0.9261, 0.4254], ["O", "2i", 0.0469, 0.765, 0.9346], ["O", "2i", 0.1472, 0.664, 0.747], ["O", "2i", 0.2903, 0.7602, 0.4746], ["O", "2i", 0.328, 0.8247, 0.1182], ["O", "2i", 0.305, 0.3457, -0.0051], ["O", "2i", 0.3385, 0.0102, 0.2891], ["O", "2i", 0.3562, 0.426, 0.2304]], "relaxed_in": "r²SCAN+rVV10", "starting_structure": "a measured one from the Crystallography Open Database"}, "ground_state": {"method": "r²SCAN+rVV10", "program": "dft", "energy_above_hull_meV_per_atom": 100, "magnetic_order": "none"}, "notes_on_the_results": {"notes": ["Holes, whose edge lies at a point near k = (0.01, 0.22, 0.53): 14.0 mₑ at 13° from a, 46.7 at 9° from [1−1−1] and 77 at 8° from [01−1], with a harmonic mean of 28.4. Their density-of-states mass, with all bands and valleys, is 13.3 mₑ. At the edge's own wavevector, the next band lies 0.31 eV lower. Among the states within 0.1 eV of the edge, that vertical distance falls to about 0.09 eV.", "The remaining notes are on the crystal's structure and ground state.", "Its volume ends 8% smaller than in the measured structure from which it began. The calculation leaves out thermal and zero-point expansion."], "on_the_method": {"known_error": "We have no test on crystals of molecules or on bands as narrow as its electrons' and holes', whose masses depend strongly on the functional, and whose real carriers often hop as small polarons."}}, "run_times": {"this_property": ["r²SCAN+rVV10 single point with band energies, 5 runs (53 atoms, 36 k-points): from 16 s (bands at 2 k-points) to 65 s (bands at 320 k-points) on 16 vCPUs (Intel Xeon), summing to 3.3 min.", "BoltzTraP2, band interpolation and Boltzmann transport (53 atoms, 5 bands, 293 irreducible k-points): 2 s on 4 vCPUs (AMD EPYC).", "Together these used 53 vCPU-minutes."]}}